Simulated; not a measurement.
{"formula": "Zn3P2S8", "space_group": "P-4n2", "property": "point defect", "of": {"defect": "Cu on Zn's site", "site": ["Zn", "2a", 0, 0, 0]}, "method": {"name": "HSE06 supercell at one k-point, with the atoms held where r²SCAN left them after a search in PBEsol, and corrected for its size", "program": "VASP 6.6.1, with our DFT code for the band gap and the permittivities, and pydefect 0.10.1 for the correction", "known_error": "Twelve levels of V to Ni in five semiconductors, none an oxide or halide, lay 0.2 eV too near the valence band on average and up to 0.75."}, "notes": ["Only the nearest neighbours are listed, so longer bonds may be left out.", "The remaining notes are on the crystal's structure and ground state.", "The gap in r²SCAN is typically 20 to 30% too narrow, by our tests."], "caution": "Some of these results are doubtful; see the notes after them.", "structure": {"cell": {"a": 7.833, "c": 9.096}, "sites": [["Zn", "2a", 0, 0, 0], ["Zn", "4h", 0, 0.5, 0.0154], ["P", "4f", 0.2423, 0.2577, 0.25], ["S", "8i", 0.0235, 0.7485, 0.8622], ["S", "8i", 0.0312, 0.237, 0.3749]], "relaxed_in": "r²SCAN", "starting_structure": "a measured one from the Crystallography Open Database"}, "values": {"host_band_gap_eV": 3.46, "stable_charges": null, "transition_levels": [{"charges": "0/-1", "above_valence_band_eV": 0.73, "below_conduction_band_eV": 2.72}, {"charges": "-1/-3", "above_valence_band_eV": null, "below_conduction_band_eV": null}]}, "ground_state": {"method": "r²SCAN", "program": "our DFT code", "energy_above_hull_meV_per_atom": 0, "magnetic_order": "none"}, "notes_on_the_results": {"notes": ["Charges from +3 to −3 were calculated, in a supercell of 52 atoms whose images lie 11.1 Å apart. There, at one mean-value k-point, away from Γ, VASP relaxed 28 defect structures with PBEsol, and then, with r²SCAN, the best at each charge that the defect held. A relaxation stops, often at its first step in the second functional, once it is predicted to gain under 4 meV more in the first or 8 meV in the second, and that gain is counted. One that runs out of steps may have up to 50 meV left. The size correction (after Kumagai and Oba) uses a static permittivity of 8.0 to 9.2 by axis. Of two sites it is on the one that is lowest at a charge of −1, by 0.21 eV in PBEsol. Its other charges were started only there, and on another site its levels may differ.", "VASP then ran HSE06 on six of the defect's structures and on the perfect cell, with the atoms held. Those are the states that were stable in r²SCAN or might become so, with any other spin that lay lowest in PBEsol but that neither of the two could hold, and the hybrid hasn't tested any other charge. The valence-band top is the perfect cell's highest level, moved by r²SCAN's step from its k-point to the true top, and the gap of 3.5 eV is HSE06's by our DFT code.", "The study in r²SCAN has these doubts. At a charge of −3, but for the move of the conduction-band bottom to HSE06's, electrons are bound hardly more deeply than in the perfect crystal, if at all, and may lie on the host. So that charge isn't counted. Whether a charge more negative than −1 is stable isn't known, since that turns on an energy that this method can't give. The hybrid ran only on its structures, so a level beside a charge of −3 isn't settled here either.", "As the Fermi level rises through the gap, the defect's charge seems to go from 0 to −1, then −3. (0/−1) lies 0.73 eV above the valence-band top and 2.72 eV below the conduction-band bottom. (−1/−3) isn't settled, and came out 3.16 eV above the valence-band top and 0.30 eV below the conduction-band bottom. It takes more than one electron at once (negative U), and there the charge −2 lies 0.36 eV higher. No positive state was found to be stable in the gap (though the crossing (+1/0) lies only 0.17 eV inside the valence band).", "Counting from the valence-band top, the study from r²SCAN's energies, in the same gap, has (0/−1) at 0.90 eV; (−1/−3) at 3.07 eV. Not all of that study's levels are settled.", "At a charge of −1, it has 4 S at 2.29 Å, where Zn had 4 S at 2.34 Å. At a charge of 0, with one unpaired electron and 54% of the atoms' spin on one Cu, it has 4 S at 2.29 Å, where Zn had 4 S at 2.34 Å. At a charge of −3, it has 4 S at 2.29 Å, where Zn had 4 S at 2.34 Å, and 2 S atoms have moved 0.7 to 0.8 Å off their sites.", "Where Cu has a partly filled d or f shell, its levels are less sure, since its structures and spins come from semilocal functionals, and a hybrid too can misplace such a shell. That near the conduction-band bottom, and at so high a charge, (−1/−3) may not lie in the gap at all, given the error of the correction for the cell's size.", "HSE06 often makes so wide a gap too narrow, by a few tenths of an eV or, in the widest, by over 2 eV, so levels may lie further from one edge or both than is given, and one just inside the true gap may be missed."]}, "run_times": {"this_property": ["Our DFT code, r²SCAN single point (26 atoms, 3×3×3 k-mesh): 17 s on 4 vCPUs (AMD EPYC).", "Our DFT code, HSE06 single point with band energies (26 atoms, 3×3×3 k-mesh, bands at 1 k-point): 2.6 min on 16 vCPUs (AMD EPYC).", "Our DFT code, r²SCAN single point with band energies (26 atoms, 32 k-points, bands at 4 k-points): 17 s on 4 vCPUs (AMD EPYC).", "Our DFT code, r²SCAN DFPT Γ-point phonons, permittivity and Born charges with their ground state (26 atoms, 36 k-points, further k-points of its own for the field's response): 1.7 min on 16 vCPUs (AMD EPYC).", "pydefect, finite-size charge corrections, 43 runs: 2 to 4 s each on 4 vCPUs, summing to 98 s.", "Its runs, timed or not, include those on the perfect crystal, and the semilocal search for the defect's structures."]}}